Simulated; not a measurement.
{"material": "amorphous Ti₀.₆Y₀.₄O₁.₈ on GaN", "family": "amorphous insulators on GaN and silicon carbide", "design": {"channel": "GaN", "host": "Ti", "guest": "Y", "share": 0.4, "nitrogen": 0}, "what": "one cell of amorphous Ti₀.₆Y₀.₄O₁.₈", "formula": "Ti21Y14O63", "method": "Quenched from the melt with the learned potential PET-MAD, which also gave the vibrations, and relaxed with its cell in r²SCAN (our DFT code). The gap with vibrations is from one snapshot, so its difference from the gap at rest is noisy. A gap is at Γ. It passes over one filled level for every 20 anions, and up to as many empty ones that are spread over fewer than ten atoms. The optical permittivity is from r²SCAN in VASP.", "check_against_measurements": {"summary": "Barriers for holes were compared with 18 photoemission values from three groups, mostly of simple oxides on GaN. A change of insulator within one group's values was 0.63 eV off, against 1.03 eV for predicting no change, but among the metal oxides alone it was hardly better than predicting no change. Barriers for electrons failed the same check (1.6 eV off, no better than no change), and oxynitrides, the interface's own dipole and the other properties are unchecked.", "properties": {"barrier for holes": {"bar": "missed, with an error in a change of 0.63 eV, where 0.5 was allowed and predicting no change gives 1.03", "least_change_taken_as_resolved": "0.65 eV"}}, "failed": {"barrier for electrons": "an error in a change of 1.63 eV, against a bar of 0.50 and 1.60 for predicting no change"}}, "known_limit": "Against 12 measured cases on GaN and SiC, ten of this method's conduction edges were within about 0.8 eV, as often high as low. MgO's was about 3 eV too low, and that of an oxide of Al and Ti 1.5 eV too high. So a change in the barrier for electrons between insulators was no better than predicting none.", "caveats": ["By our own rule, a cell is partly crystallised if its cations' strongest Bragg peak is over half a perfect crystal's. Glassy ones have 0.15 to 0.4 of it, and some lie between.", "The hybrid's gaps of these glasses can miss those of real films by about 2 eV either way. Silica's is 9.9 eV against a measured 8.9 (Afanas'ev and Stesmans, 2000), and MgO's barriers on GaN are 2.3 eV for holes and 0.1 for electrons, against a measured 1.2 and 2.8 (Supardan and colleagues, 2019)."], "quench_ps": 13.8, "partly_crystallised": false, "density_g_cm3": 4.391, "optical_permittivity_zz": 4.522, "gap_ev": {"r2scan": 3.484, "hse06": 4.72, "dielectric_dependent_pbe0": 5.208, "dielectric_dependent_pbe0_with_vibrations": 5.155}, "cations": {"Ti": {"anions_around": 5.571, "median_bond_angstrom": 1.927}, "Y": {"anions_around": 7.286, "median_bond_angstrom": 2.33}}, "largest_force_left_ev_angstrom": 0.05, "structure_from_learned_potential": {"lattice_angstrom": [[10.842, 0.0, 0.0], [0.0, 10.842, 0.0], [0.0, 0.0, 10.842]], "sites_fractional": [["O", 0.9586, 0.3934, 0.0538], ["Ti", 0.4738, 0.3564, 0.3805], ["Ti", 0.3836, 0.6209, 0.9522], ["O", 0.6832, 0.0822, 0.595], ["Ti", 0.1996, 0.2094, 0.3388], ["Ti", 0.0094, 0.0311, 0.9176], ["O", 0.222, 0.5676, 0.0303], ["O", 0.1586, 0.5027, 0.59], ["Y", 0.2909, 0.8827, 0.2963], ["O", 0.1678, 0.7754, 0.6582], ["O", 0.5668, 0.49, 0.4062], ["O", 0.0651, 0.6649, 0.8759], ["O", 0.7127, 0.6365, 0.0614], ["O", 0.3821, 0.8925, 0.4943], ["Y", 0.7917, 0.2714, 0.2687], ["Y", 0.3517, 0.4213, 0.6517], ["O", 0.365, 0.1833, 0.3597], ["O", 0.3914, 0.4613, 0.2204], ["O", 0.4575, 0.691, 0.0826], ["Ti", 0.7355, 0.0463, 0.0109], ["O", 0.9139, 0.172, 0.9745], ["Ti", 0.9937, 0.0009, 0.3016], ["O", 0.1021, 0.2507, 0.4682], ["O", 0.9757, 0.6488, 0.0974], ["O", 0.1682, 0.7759, 0.1821], ["O", 0.7443, 0.7214, 0.7992], ["O", 0.5042, 0.2935, 0.5377], ["O", 0.0563, 0.8385, 0.3955], ["O", 0.1146, 0.5664, 0.3221], ["Ti", 0.1471, 0.7497, 0.0163], ["O", 0.38, 0.2327, 0.0594], ["Ti", 0.138, 0.6046, 0.7175], ["O", 0.5859, 0.2793, 0.2816], ["Ti", 0.7955, 0.4924, 0.0506], ["O", 0.5541, 0.4969, 0.7408], ["O", 0.1341, 0.1049, 0.0255], ["O", 0.7172, 0.6077, 0.6015], ["Y", 0.5069, 0.1244, 0.1834], ["Ti", 0.49, 0.7562, 0.4763], ["O", 0.8971, 0.9077, 0.625], ["O", 0.2441, 0.2335, 0.6755], ["Y", 0.9835, 0.4847, 0.4752], ["Ti", 0.1048, 0.1588, 0.624], ["O", 0.4438, 0.644, 0.591], ["Y", 0.6854, 0.405, 0.5689], ["Y", 0.8728, 0.3244, 0.8237], ["O", 0.6061, 0.7507, 0.3457], ["Ti", 0.0063, 0.7007, 0.2619], ["O", 0.691, 0.8862, 0.0682], ["O", 0.3912, 0.9863, 0.8147], ["Y", 0.4839, 0.8848, 0.9849], ["Y", 0.5829, 0.5896, 0.2201], ["O", 0.1759, 0.3389, 0.9774], ["O", 0.5731, 0.8264, 0.6181], ["O", 0.7504, 0.4553, 0.2061], ["O", 0.9183, 0.8856, 0.2105], ["Y", 0.7157, 0.9106, 0.2825], ["Ti", 0.8388, 0.0596, 0.5797], ["O", 0.3618, 0.687, 0.3551], ["Y", 0.8454, 0.7704, 0.9736], ["O", 0.8933, 0.6387, 0.3552], ["O", 0.9752, 0.6652, 0.6181], ["Y", 0.2935, 0.1536, 0.868], ["O", 0.7284, 0.0977, 0.1728], ["Ti", 0.8499, 0.6063, 0.7137], ["O", 0.1818, 0.315, 0.2074], ["Ti", 0.0564, 0.2402, 0.085], ["Ti", 0.2811, 0.5437, 0.3286], ["O", 0.8327, 0.3496, 0.44], ["Ti", 0.0437, 0.8489, 0.5659], ["Ti", 0.5723, 0.3677, 0.8474], ["Ti", 0.3145, 0.3794, 0.0746], ["O", 0.6903, 0.2961, 0.7482], ["O", 0.072, 0.4443, 0.8034], ["O", 0.4031, 0.9546, 0.1515], ["O", 0.1644, 0.0442, 0.3013], ["Ti", 0.0648, 0.5019, 0.9559], ["O", 0.5691, 0.0193, 0.3553], ["O", 0.1169, 0.0064, 0.5568], ["Y", 0.4962, 0.0785, 0.5228], ["O", 0.7036, 0.3716, 0.9726], ["O", 0.4347, 0.2877, 0.803], ["O", 0.4413, 0.4615, 0.9758], ["O", 0.0383, 0.8765, 0.9816], ["Ti", 0.6, 0.6826, 0.708], ["O", 0.8727, 0.4465, 0.6574], ["O", 0.4918, 0.7237, 0.8421], ["O", 0.1072, 0.0719, 0.7911], ["O", 0.2938, 0.5861, 0.7804], ["O", 0.3143, 0.4246, 0.4397], ["O", 0.8611, 0.0353, 0.4043], ["O", 0.2867, 0.7906, 0.936], ["Y", 0.3514, 0.8194, 0.7173], ["O", 0.8419, 0.9691, 0.8943], ["O", 0.9788, 0.1677, 0.2251], ["O", 0.5809, 0.0798, 0.9757], ["O", 0.8712, 0.5361, 0.8852], ["O", 0.9323, 0.1817, 0.6623]]}, "structure_after_r2scan": {"lattice_angstrom": [[11.125, -0.155, 0.183], [-0.155, 10.595, 0.298], [0.183, 0.298, 10.466]], "sites_fractional": [["O", 0.9854, 0.3917, 0.0167], ["Ti", 0.4648, 0.342, 0.3969], ["Ti", 0.3831, 0.6216, 0.9646], ["O", 0.7032, 0.0699, 0.6382], ["Ti", 0.1925, 0.1805, 0.3479], ["Ti", 0.9976, 0.0317, 0.8817], ["O", 0.2274, 0.5841, 0.0397], ["O", 0.1514, 0.5445, 0.5406], ["Y", 0.2755, 0.8825, 0.2966], ["O", 0.1822, 0.7879, 0.6384], ["O", 0.561, 0.4834, 0.415], ["O", 0.0782, 0.6661, 0.8773], ["O", 0.7208, 0.6112, 0.1034], ["O", 0.384, 0.8935, 0.4811], ["Y", 0.7635, 0.2259, 0.294], ["Y", 0.3647, 0.4349, 0.6848], ["O", 0.3542, 0.1812, 0.3504], ["O", 0.3598, 0.4508, 0.2482], ["O", 0.4501, 0.7007, 0.0908], ["Ti", 0.7366, 0.0526, 0.9898], ["O", 0.899, 0.1643, 0.9643], ["Ti", 0.9782, 0.9837, 0.2954], ["O", 0.0972, 0.2698, 0.4629], ["O", 0.9564, 0.6352, 0.1029], ["O", 0.1491, 0.7817, 0.1793], ["O", 0.7321, 0.7373, 0.7911], ["O", 0.5218, 0.265, 0.5423], ["O", 0.049, 0.8479, 0.4026], ["O", 0.1076, 0.5434, 0.3016], ["Ti", 0.1473, 0.7619, 0.0052], ["O", 0.3723, 0.2179, 0.0666], ["Ti", 0.1255, 0.6186, 0.6892], ["O", 0.5738, 0.3074, 0.257], ["Ti", 0.8236, 0.483, 0.0818], ["O", 0.5616, 0.4979, 0.7551], ["O", 0.1185, 0.1202, 0.9866], ["O", 0.7071, 0.6199, 0.5916], ["Y", 0.5093, 0.126, 0.1861], ["Ti", 0.4737, 0.75, 0.465], ["O", 0.9346, 0.9636, 0.6272], ["O", 0.2379, 0.2553, 0.6942], ["Y", 0.9688, 0.4392, 0.4425], ["Ti", 0.116, 0.1698, 0.6295], ["O", 0.4403, 0.6401, 0.6018], ["Y", 0.6765, 0.4087, 0.5784], ["Y", 0.8833, 0.3448, 0.8255], ["O", 0.5823, 0.7421, 0.33], ["Ti", 0.001, 0.6871, 0.2592], ["O", 0.6843, 0.8805, 0.0552], ["O", 0.4133, 0.0041, 0.7693], ["Y", 0.4922, 0.891, 0.9808], ["Y", 0.5513, 0.5656, 0.2112], ["O", 0.2191, 0.3604, 0.9499], ["O", 0.5659, 0.8353, 0.6018], ["O", 0.8479, 0.4092, 0.2399], ["O", 0.9014, 0.865, 0.2107], ["Y", 0.7061, 0.9006, 0.2799], ["Ti", 0.8426, 0.1049, 0.5753], ["O", 0.3367, 0.6833, 0.3655], ["Y", 0.8358, 0.7644, 0.9729], ["O", 0.9004, 0.6247, 0.3784], ["O", 0.976, 0.7094, 0.6489], ["Y", 0.3004, 0.1475, 0.8667], ["O", 0.7211, 0.0868, 0.1585], ["Ti", 0.841, 0.622, 0.7037], ["O", 0.1658, 0.2891, 0.196], ["Ti", 0.0399, 0.2297, 0.083], ["Ti", 0.2546, 0.533, 0.3758], ["O", 0.8157, 0.2716, 0.4855], ["Ti", 0.0632, 0.887, 0.5695], ["Ti", 0.5837, 0.3655, 0.8732], ["Ti", 0.3107, 0.3639, 0.095], ["O", 0.6973, 0.3026, 0.7686], ["O", 0.0679, 0.4554, 0.7741], ["O", 0.4114, 0.9509, 0.1583], ["O", 0.1463, 0.0392, 0.2634], ["Ti", 0.1108, 0.4968, 0.9333], ["O", 0.5978, 0.0458, 0.3683], ["O", 0.1558, 0.0444, 0.5106], ["Y", 0.522, 0.0498, 0.5652], ["O", 0.7181, 0.3726, 0.0047], ["O", 0.4478, 0.2897, 0.8212], ["O", 0.4532, 0.4691, 0.0063], ["O", 0.0268, 0.8813, 0.9685], ["Ti", 0.5996, 0.6914, 0.7028], ["O", 0.869, 0.4631, 0.6333], ["O", 0.4856, 0.7264, 0.8439], ["O", 0.1286, 0.0348, 0.7614], ["O", 0.2752, 0.5883, 0.785], ["O", 0.3285, 0.4115, 0.4824], ["O", 0.8491, 0.0268, 0.4009], ["O", 0.288, 0.8202, 0.933], ["Y", 0.3513, 0.8192, 0.7165], ["O", 0.8374, 0.9642, 0.8763], ["O", 0.9532, 0.155, 0.2163], ["O", 0.5827, 0.0898, 0.964], ["O", 0.8538, 0.5548, 0.8724], ["O", 0.9569, 0.1951, 0.6928]]}, "run_times": ["r²SCAN and HSE06 on the channel's crystal in our DFT code (4 atoms): 11 s on 16 vCPUs (Intel Xeon).", "melt, quench and vibrations of the glass with PET-MAD, 6 runs (98 atoms): 1,936 to 2,183 s each on 4 vCPUs (AMD EPYC).", "r²SCAN relaxation of the glass in our DFT code, 6 runs (98 atoms): 217 to 572 s each on 16 vCPUs (AMD EPYC, Intel Xeon).", "levels of the glass in our DFT code, once with HSE06 and twice with dielectric-dependent PBE0, 6 runs (98 atoms): 278 to 451 s each on 16 vCPUs (AMD EPYC).", "melt and quench of the insulator on the channel with PET-MAD, 10 runs (289 atoms): 900 to 3,690 s each on 16 vCPUs (AMD EPYC, Intel Xeon).", "r²SCAN relaxation of the stack in our DFT code, 10 runs (379 atoms): 328 to 873 s each on 16 vCPUs (AMD EPYC, Intel Xeon)."]}